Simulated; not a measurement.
{"formula": "CdGeP2", "space_group": "I-42d", "property": "the electronic and static permittivities, Born charges and optical vibrations at Γ", "method": {"name": "the dielectric response, starting from the crystal as relaxed in BLYP", "program": "our DFT code", "as_run": ["Our DFT code calculated the response to a field and the vibrations at Γ by perturbation theory in BLYP, for the relaxed crystal. The k-mesh may be coarse for the vibrations. It wasn't refined further, since a small error in their forces would change the static permittivity by under 4%."], "in_general": "Perturbation theory gives the electronic permittivity and, except in most magnets, the Born charges. Where it can't take the ground state's functional, another stands in. Harmonic vibrations give the ions' part. Against measurements, r²SCAN's electronic permittivity was typically 5% off (HSE06's 2%), at worst 31% high or 66% low, and the top frequency 3%. Across 120 crystals, r²SCAN's static permittivity was typically 4% off below 20, and 21% above. Our DFT code gives the electrons' response and force constants. A repeat uses VASP. Our own scripts take slopes where runs give only forces or Berry phases, impose symmetry and sum rules, find the modes, and apply Gonze and Lee's formulas.", "caveats": ["In our tests r²SCAN's ε∞ was 7% above measurement in GaAs, but 29% in Cu₂O, whose band edge has d states."]}, "notes": ["Our DFT code calculated the response to a field and the vibrations at Γ by perturbation theory in BLYP, for the relaxed crystal. The k-mesh may be coarse for the vibrations. It wasn't refined further, since a small error in their forces would change the static permittivity by under 4%."], "caution": "Some of these results are doubtful; see the notes after them.", "values": {"electronic_permittivity": null, "static_permittivity": null, "refractive_index": null, "birefringence": null, "lowest_optical_vibration_at_Γ_in_cm⁻¹": null, "highest_vibration_at_Γ_without_the_longitudinal_shift_in_cm⁻¹": null, "highest_vibration_at_Γ_with_the_longitudinal_shift_in_cm⁻¹": null}, "structure": {"cell": {"a": 5.911, "c": 11.226}, "sites": [["Cd", "4a", 0, 0, 0], ["Ge", "4b", 0, 0, 0.5], ["P", "8d", 0.2817, 0.25, 0.125]], "relaxed_in": "BLYP", "starting_structure": "a measured one from the Crystallography Open Database"}, "notes_on_the_results": {"notes": ["This tool's values are printed only as calculated, and are too unsure to count as results. In BLYP the least direct gap is only 0.14 eV, which is under the limit that we set for relying on the response to a field. The response to a field didn't converge with the k-points. Our DFT code puts the error of ε∞ at 4.9.", "Electronic permittivity ε∞, with the ions held: 14.73 in the plane of a and b and 15.55 along c, with a mean of 15.01. Well below the gap and above the vibrations, the mean gives a refractive index of 3.874, and the birefringence is 0.105, with the higher index for a field along c. In BLYP, whose gaps are usually too narrow, the least direct gap is only 0.14 eV, so the index and the figures that follow from it may be too large. In our tests r²SCAN's ε∞ was 7% above measurement in GaAs, but 29% in Cu₂O, whose band edge has d states.", "Born charges in e, as means over directions: Cd +2.27 (principal values +1.96, +2.43 and +2.43), Ge +2.25, P −2.26.", "Static permittivity, with the ions free and the cell held: 18.1 in the plane of a and b and 18.4 along c, with a mean of 18.2. Of the 3.19 that the ions add to the mean, 0.69 comes from the vibration at 305 cm⁻¹ (kinetic energy 73% P and 26% Ge), 0.69 from that at 266 cm⁻¹ (81% P and 10% Ge) and 0.62 from that at 317 cm⁻¹ (76% P and 24% Ge). The lowest vibration that adds 0.1 or more is at 111 cm⁻¹ (50% Ge, 35% Cd and 15% P), and adds 0.32. The polar vibrations' mean frequency, weighted by what each adds and taken over inverse squares, is 200 cm⁻¹. That leaves out those under 81 cm⁻¹, which together add only 0.05.", "Optical vibrations at Γ, without the longitudinal shift, in cm⁻¹: 64* (×2), 79, 81*, 111* (×2), 162* (×2), 203, 258* (×2), 266*, 270, 277, 298, 305* (×2), 317* (×2), 322, 331*. Those marked * are infrared-active. The lowest one's kinetic energy is 82% Cd and 12% P, and the highest one's 83% P and 17% Ge. With the field that a long polar wave brings, the highest frequency in any direction is 337 cm⁻¹."], "on_the_method": {"caveats": ["This tool's values are printed only as calculated, and are too unsure to count as results.", "In BLYP, whose gaps are usually too narrow, the least direct gap is only 0.14 eV, so the index and the figures that follow from it may be too large."]}}, "run_times": {"this_calculation": ["Our DFT code, BLYP DFPT Γ-point phonons, permittivity and Born charges with their ground state (8 atoms, 200 k-points, 7,488-point non-uniform k-mesh for the field's response in a reduced basis): 12 min on 32 vCPUs (AMD EPYC).", "Our DFT code, BLYP DFPT permittivity and Born charges with their ground state (8 atoms, 800 k-points): 42 min on 32 vCPUs (AMD EPYC).", "Together these used 29 vCPU-hours."]}}